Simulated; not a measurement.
{"formula": "Mg3HgSe4", "space_group": "Pmn2_1", "property": "phonon spectrum", "method": {"name": "harmonic phonons by finite displacements in r²SCAN+rVV10", "program": "The DFT code for the forces and phonopy 4.13 for the dynamical matrices, with our own scripts for the force constants, their interpolation and the sums", "known_error": "In our tests of r²SCAN on insulators without moments, the highest optical frequency at Γ, without any longitudinal shift, was typically 1.3% from the measured one (91 crystals) and the entropy at 298 K 1.2% (62), with nine in ten within about 6 and 4%, but one soft polar mode was 30% too low. Those tests had phonopy's usual interpolation, and not this one, which hasn't been tested against measurement. It's least sure for the softest sound waves, which it can make too stiff or too soft, and so for the displacements, above all in layers, chains or molecules."}, "notes": ["The force constants are from frozen waves at 8 distinct wavevectors, on a superlattice that is at least 13 Å across.", "The LO–TO splitting is from Born charges and ε∞ found by perturbation theory with r²SCAN.", "The optical frequencies at Γ are without the shift of the longitudinal modes.", "The sums over the modes are given whether or not the crystal survives to each temperature, and leave out anharmonicity and thermal expansion.", "An instability between the calculated wavevectors could be missed, as could a weak one to a uniform strain.", "The Debye temperature is that of a Debye spectrum with the same mean frequency, and can lie far from the usual one, which rests on the sound waves.", "Wavevectors q are in the reciprocal axes of the conventional cell.", "The values leave out spin–orbit coupling.", "The remaining notes are on the crystal's structure and ground state.", "The gap in r²SCAN+rVV10 is typically 20 to 30% too narrow, by our tests."], "structure": {"cell": {"a": 8.466, "b": 7.33, "c": 6.896}, "sites": [["Mg", "2a", 0, 0.1674, 0], ["Mg", "4b", 0.2496, 0.3337, 0.4996], ["Hg", "2a", 0, 0.833, 0.5028], ["Se", "2a", 0, 0.1767, 0.372], ["Se", "2a", 0, 0.8342, 0.8905], ["Se", "4b", 0.2425, 0.3378, 0.8718]], "relaxed_in": "r²SCAN+rVV10", "starting_structure": "a calculated one from the Alexandria database"}, "values": {"has_imaginary_modes": false, "highest_frequency_cm-1": 333, "optical_frequencies_at_gamma_cm-1": [29, 32, 39, 46, 52, 53, 56, 65, 76, 81, 81, 93, 98, 101, 130, 130, 137, 147, 151, 153, 155, 156, 161, 163, 165, 169, 172, 271, 273, 274, 274, 275, 275, 276, 278, 280, 281, 283, 284, 284, 284, 288, 292, 292, 308], "highest_longitudinal_frequency_at_gamma_cm-1": 333, "frequencies_at_zone_boundary_cm-1": {"q = (0, 1/2, 0)": [27, 27, 29, 31, 35, 39, 46, 55, 55, 59, 72, 76, 78, 81, 93, 98, 99, 103, 132, 137, 147, 150, 152, 156, 159, 162, 166, 168, 169, 171, 270, 274, 274, 274, 275, 275, 276, 277, 279, 280, 284, 284, 287, 288, 291, 292, 320, 326], "q = (0, 0, 1/2)": [28, 28, 29, 29, 34, 34, 51, 51, 54, 54, 66, 66, 77, 77, 91, 91, 106, 106, 140, 140, 145, 145, 156, 156, 164, 164, 164, 164, 172, 172, 271, 271, 274, 274, 275, 275, 280, 280, 283, 283, 290, 290, 292, 292, 299, 299, 318, 318], "q = (1/2, 0, 0)": [29, 29, 30, 30, 42, 42, 57, 57, 61, 61, 82, 82, 91, 91, 92, 92, 98, 98, 140, 140, 143, 143, 155, 155, 159, 159, 165, 165, 169, 169, 273, 273, 274, 274, 275, 275, 276, 276, 278, 278, 282, 282, 286, 286, 288, 288, 320, 320], "q = (0, 1/2, 1/2)": [30, 30, 34, 34, 34, 34, 59, 59, 66, 66, 70, 70, 71, 71, 73, 73, 120, 120, 130, 130, 140, 140, 154, 154, 161, 161, 170, 170, 172, 172, 271, 271, 272, 272, 274, 274, 279, 279, 279, 279, 297, 297, 298, 298, 301, 301, 318, 318], "q = (1/2, 0, 1/2)": [32, 32, 33, 33, 38, 38, 61, 61, 63, 63, 70, 70, 85, 85, 92, 92, 114, 114, 124, 124, 145, 145, 155, 155, 162, 162, 167, 167, 169, 169, 271, 271, 275, 275, 276, 276, 278, 278, 283, 283, 287, 287, 293, 293, 298, 298, 317, 317], "q = (1/2, 1/2, 0)": [33, 33, 34, 34, 39, 39, 61, 61, 64, 64, 77, 77, 89, 89, 94, 94, 111, 111, 121, 121, 150, 150, 153, 153, 162, 162, 164, 164, 167, 167, 272, 272, 273, 273, 274, 274, 275, 275, 281, 281, 283, 283, 286, 286, 295, 295, 318, 318], "q = (1/2, 1/2, 1/2)": [34, 34, 35, 35, 36, 36, 68, 68, 70, 70, 73, 73, 76, 76, 78, 78, 130, 130, 134, 134, 138, 138, 148, 148, 159, 159, 161, 161, 169, 169, 272, 272, 273, 273, 275, 275, 277, 277, 281, 281, 295, 295, 297, 297, 300, 300, 313, 313]}, "dispersion_cm-1": {"(ζ, 0, 0)": {"ζ = 0": [0, 0, 0, 29, 32, 39, 48, 52, 53, 56, 65, 76, 81, 81, 93, 99, 101, 130, 130, 137, 151, 153, 154, 155, 156, 161, 163, 165, 169, 172, 271, 273, 274, 274, 275, 275, 276, 278, 280, 281, 284, 284, 284, 288, 292, 292, 308, 328], "ζ = 1/4*": [17, 17, 32, 34, 35, 38, 55, 55, 59, 63, 67, 70, 83, 86, 92, 96, 102, 116, 137, 138, 148, 151, 154, 154, 158, 162, 163, 165, 169, 171, 272, 273, 275, 275, 275, 276, 276, 277, 279, 280, 281, 284, 285, 287, 290, 292, 312, 326], "ζ = 1/2": [29, 29, 30, 30, 42, 42, 57, 57, 61, 61, 82, 82, 91, 91, 92, 92, 98, 98, 140, 140, 143, 143, 155, 155, 159, 159, 165, 165, 169, 169, 273, 273, 274, 274, 275, 275, 276, 276, 278, 278, 282, 282, 286, 286, 288, 288, 320, 320]}, "(0, ζ, 0)": {"ζ = 0": [0, 0, 0, 29, 32, 39, 46, 52, 53, 59, 65, 76, 81, 81, 93, 98, 101, 130, 130, 138, 147, 151, 153, 155, 156, 161, 163, 169, 171, 173, 271, 273, 274, 274, 275, 275, 276, 278, 280, 281, 283, 284, 284, 287, 292, 292, 307, 333], "ζ = 1/4*": [18, 20, 29, 34, 37, 38, 46, 53, 54, 62, 68, 72, 77, 78, 84, 98, 100, 126, 132, 133, 147, 150, 155, 156, 157, 164, 166, 166, 169, 173, 271, 273, 274, 274, 275, 276, 276, 278, 280, 280, 282, 284, 287, 287, 291, 292, 312, 331], "ζ = 1/2": [27, 27, 29, 31, 35, 39, 46, 55, 55, 59, 72, 76, 78, 81, 93, 98, 99, 103, 132, 137, 147, 150, 152, 156, 159, 162, 166, 168, 169, 171, 270, 274, 274, 274, 275, 275, 276, 277, 279, 280, 284, 284, 287, 288, 291, 292, 320, 326]}, "(0, 0, ζ)": {"ζ = 0": [0, 0, 0, 29, 32, 39, 46, 52, 56, 57, 65, 76, 81, 81, 93, 98, 101, 130, 130, 137, 147, 151, 153, 155, 159, 163, 163, 165, 171, 172, 271, 273, 274, 274, 275, 275, 278, 280, 281, 283, 284, 284, 284, 288, 292, 292, 308, 327], "ζ = 1/4*": [18, 18, 29, 32, 34, 39, 47, 53, 53, 63, 64, 66, 74, 84, 87, 90, 93, 131, 136, 141, 143, 147, 154, 157, 159, 164, 166, 167, 168, 173, 271, 272, 274, 275, 275, 275, 280, 281, 282, 283, 284, 286, 289, 291, 294, 296, 309, 325], "ζ = 1/2": [28, 28, 29, 29, 34, 34, 51, 51, 54, 54, 66, 66, 77, 77, 91, 91, 106, 106, 140, 140, 145, 145, 156, 156, 164, 164, 164, 164, 172, 172, 271, 271, 274, 274, 275, 275, 280, 280, 283, 283, 290, 290, 292, 292, 299, 299, 318, 318]}}, "density_of_states": {"bin_width_cm-1": 20, "percent_of_modes": [0, 12, 4, 11, 7, 2, 5, 9, 11, 0, 0, 0, 0, 17, 17, 3, 1]}, "mean_frequency_cm-1": 169, "mean_frequency_by_element_cm-1": {"Mg": 249, "Hg": 59, "Se": 137}, "debye_temperature_of_the_mean_frequency_K": 325, "widest_gap_cm-1": 96, "branch_groups": [{"branches": 30, "range_cm-1": [0, 174], "kinetic_energy_percent": {"Se": 69, "Hg": 20, "Mg": 11}}, {"branches": 16, "range_cm-1": [270, 301], "kinetic_energy_percent": {"Mg": 81, "Se": 19}}, {"branches": 2, "range_cm-1": [307, 333], "kinetic_energy_percent": {"Mg": 86, "Se": 13}}], "zero_point_energy_meV_per_atom": 31.5, "vibrational_free_energy_meV_per_atom": {"50 K": 30, "100 K": 25, "200 K": 2, "298 K": -31, "600 K": -175, "1000 K": -425}, "vibrational_entropy_J_per_K_mol_atoms": {"50 K": 6.5, "100 K": 14.8, "200 K": 27.8, "298 K": 36.8, "600 K": 53.5, "1000 K": 66.1}, "isochoric_heat_capacity_J_per_K_mol_atoms": {"50 K": 8.7, "100 K": 15.5, "200 K": 21.4, "298 K": 23.2, "600 K": 24.5, "1000 K": 24.8}, "isochoric_specific_heat_at_298_K_J_per_g_K": 0.315, "mean_on_site_force_constant_N_per_m": {"Mg": 98, "Hg": 69, "Se": 112}, "rms_displacement_along_one_axis_at_298_K_Å": {"Mg": 0.131, "Hg": 0.164, "Se": 0.123}, "rms_displacement_along_one_axis_at_0_K_Å": {"Mg": 0.062, "Hg": 0.046, "Se": 0.047}, "rms_displacement_by_axis_at_298_K_Å": {"Mg": {"a": 0.13, "b": 0.13, "c": 0.133}, "Hg": {"a": 0.163, "b": 0.165, "c": 0.163}, "Se": {"a": 0.123, "b": 0.123, "c": 0.123}}}, "ground_state": {"method": "r²SCAN+rVV10", "program": "dft", "energy_above_hull_meV_per_atom": 30, "magnetic_order": "none"}, "notes_on_the_results": {"notes": ["For the interpolation, each force constant, apart from the dipoles' part, which is summed by Ewald's method, is shared among its pair's periodic images, with weights that fall as the seventh power of their distance, and the shares are then adjusted to meet Born and Huang's conditions of rotational invariance and zero stress. That leaves the modes at the superlattice's own wavevectors as they were calculated.", "The zone's boundary is listed only where a wave doubles the cell. The softest mode there has 65% of its kinetic energy on Hg and 30% on Se, and moves the atoms mostly along a. Hg moves furthest.", "The dispersion's lines are in the reciprocal axes of the conventional cell, and run from Γ up to the wave that doubles the primitive cell. A point with * is interpolated, which is least sure for the lowest branches, and can make a real mode imaginary, or an imaginary one real. At ζ = 0 the longitudinal modes have their shift for that direction."]}, "run_times": {"this_property": ["r²SCAN+rVV10 single point (16 atoms, 64 k-points): 55 s on 4 vCPUs (AMD EPYC).", "r²SCAN+rVV10 single point, 118 runs: from 12 s (16 atoms, 64 k-points) to 56 s (32 atoms, 32 k-points) on 16 vCPUs (AMD EPYC), summing to 76 min.", "r²SCAN DFPT permittivity and Born charges with their ground state (16 atoms, 36 k-points, further k-points of its own for the field's response): 64 s on 16 vCPUs (AMD EPYC).", "phonopy, phonon spectrum and thermal properties from given force constants (16 atoms): 3 s on 4 vCPUs (AMD EPYC).", "phonopy, phonon spectrum and thermal properties from given force constants (16 atoms): 9 s on 1 vCPU (Intel Xeon).", "phonopy, phonon density of states from given force constants (16 atoms): 2 s on 1 vCPU (Intel Xeon).", "phonopy, phonon dispersion from given force constants (16 atoms): 1 s on 1 vCPU (Intel Xeon).", "Together these used 21 vCPU-hours."]}}